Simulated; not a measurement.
{"formula": "AgHfO(PO4)", "space_group": "C2/c", "property": "surface energy and band edges", "of": {"face": "(1 1 0)", "termination": "Ag (out of AgP), with O at 0.32 Å, P (out of AgP) at 1.79 Å and O at 1.93 Å beneath it as cut"}, "method": {"name": "r²SCAN on a slab, with HSE06 for the band edges that are marked so", "program": "dft", "known_error": "In our tests on ten faces, ionisation energies were on average 0.4 eV off in HSE06 and 0.8 in r²SCAN, and up to 1.1 and 1.7 too low (MgO), and seven faces' affinities 0.3 and 0.4 eV off on average, and up to 0.9 and 1.2; the surface energy is untested."}, "notes": ["The band edges are the crystal's own, and leave out the face's states in the gap.", "The cut isn't flat, but goes round some atoms.", "The cut breaks 4.9 Ag–O (2.20 Å) and 4.9 Hf–O (2.12 Å) bonds per nm², besides 14.7 Ag–O (2.77 to 2.82 Å) contacts, for the two new faces together.", "The slab is bare and stoichiometric. A learned potential (PET-OMat) chose its cut and starting positions, from which r²SCAN relaxed it, with its middle held. A reconstruction may have been missed.", "The values leave out spin–orbit coupling.", "The remaining notes are on the crystal's structure and ground state.", "r²SCAN puts Cu's and Ag's filled d levels too high, so such a compound's gap is typically 0.8 to 1.5 eV too narrow, and can close."], "structure": {"cell": {"a": 7.111, "b": 8.708, "c": 7.606, "beta": 117.04}, "sites": [["Ag", "4e", 0, 0.3264, 0.25], ["Hf", "4a", 0, 0, 0], ["P", "4e", 0, 0.6758, 0.25], ["O", "4e", 0, 0.0743, 0.25], ["O", "8f", 0.0737, 0.2227, 0.6275], ["O", "8f", 0.1805, 0.431, 0.887]], "relaxed_in": "r²SCAN", "starting_structure": "a calculated one from the Alexandria database", "slab": {"atoms": 64, "thickness_A": 20.5, "surface_cell": {"a": 5.62, "b": 7.61, "gamma": 106.7}}}, "values": {"surface_energy_J_per_m2": 0.91, "ionisation_energy_eV": 6.31, "electron_affinity_eV": 2.94, "ionisation_energy_hse06_eV": 7.16, "electron_affinity_hse06_eV": 2.53, "gap_at_face_eV": 3.24, "empty_surface_states_below_conduction_bottom_eV": 0.13, "tensile_surface_stress_averaged_over_directions_N_per_m": 2.3, "outer_atoms_move_out_from_slab_middle_A": {"Ag": -0.33}}, "ground_state": {"method": "r²SCAN", "program": "dft", "energy_above_hull_meV_per_atom": 41, "magnetic_order": "none"}, "run_times": {"this_property": ["The learned potential PET-OMat, first guess at the structure, which DFT may not use (16 atoms): 11 s on 4 vCPUs (AMD EPYC).", "The learned potential PET-OMat, screening and relaxations of candidate slabs, 3 runs (at most 128 atoms): from 3.9 min (1 face) to 16 min (14 faces) on 16 vCPUs (Intel Xeon), summing to 25 min.", "r²SCAN relaxation in a fixed cell, 6 runs (cell with vacuum): from 38 s (48 atoms, 9 k-points, 9 steps) to 2.6 min (64 atoms, 9 k-points, 7 steps) on 16 vCPUs (Intel Xeon), summing to 10 min.", "r²SCAN single point, 10 runs (cell with vacuum): from 18 s (64 atoms, 4 k-points) to 1.7 min (96 atoms, 9 k-points) on 16 vCPUs (Intel Xeon), summing to 8.0 min.", "r²SCAN single point, 3 runs (16 atoms): from 16 s to 17 s (both of those: 60 k-points) on 4 vCPUs (Intel Xeon), summing to 50 s.", "r²SCAN single point with band energies, 3 runs (cell with vacuum): from 62 s to 2.8 min (both of those: 64 atoms, 12 k-points, bands at 29 k-points) on 16 vCPUs (Intel Xeon), summing to 6.0 min.", "r²SCAN single point with band energies, 2 runs (16 atoms, bands at 1 k-point): 8 s (30 k-points) and 8 s (45 k-points) on 4 vCPUs (Intel Xeon).", "HSE06 single point with band energies (16 atoms, 30 k-points, bands at 1 k-point): 13 s on 16 vCPUs (Intel Xeon).", "HSE06 single point, 3 runs (cell with vacuum): from 2.1 min to 2.3 min (both of those: 48 atoms, 6 k-points) on 16 vCPUs (Intel Xeon), summing to 6.8 min.", "Together these used 15 vCPU-hours.", "These runs were for 3 cuts of its faces together."]}}